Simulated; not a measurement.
{"formula": "Ca5Al2P6", "space_group": "Pbam", "property": "band gap", "method": {"name": "HSE06, without phonons or spin–orbit coupling, but for the values that name the coupling", "program": "dft", "known_error": "In our tests on 150 semiconductors to which it gave 1 to 4 eV, HSE06 missed the measured gap by 0.3 eV on average, and was up to about 1 eV too narrow in ionic ones."}, "notes": ["HSE06's band edges were sought on its k-mesh, at points where the ground state's bands lie at or near their edges, and where its own levels pointed to a narrower gap. So a place that symmetry doesn't fix is usually taken from those bands, and is only rough.", "Coordinates of k are in the reciprocal axes of the conventional cell."], "values": {"band_gap_eV": 1.19, "gap_type": "direct", "valence_top_at": "near k = (0, 0.46, 0)", "conduction_bottom_at": "near k = (0, 0.46, 0)", "least_direct_gap_eV": 1.19, "band_gap_with_spin_orbit_eV": 1.19}, "structure": {"cell": {"a": 11.111, "b": 12.765, "c": 4.026}, "sites": [["Ca", "2a", 0, 0, 0], ["Ca", "4g", 0.0891, 0.2536, 0], ["Ca", "4g", 0.1782, 0.5101, 0], ["Al", "4h", 0.1707, 0.7115, 0.5], ["P", "4g", 0.1592, 0.8134, 0], ["P", "4h", 0.0139, 0.4121, 0.5], ["P", "4h", 0.1594, 0.1008, 0.5]], "relaxed_in": "r²SCAN", "starting_structure": "a calculated one from the Alexandria database"}, "ground_state": {"method": "r²SCAN", "program": "dft", "energy_above_hull_meV_per_atom": 12, "band_gap_eV": 0.81, "magnetic_order": "none"}, "notes_on_the_results": {"notes": ["The valence bands are as high at the zone-boundary point k = (0.5, 0.5, 0), to within 0.01 eV.", "Spin–orbit coupling doesn't change the gap in r²SCAN on this structure, and so is taken not to change HSE06's."]}, "run_times": {"this_property": ["HSE06 single point with band energies (26 atoms, 32 k-points, bands at 2 k-points): 42 s on 32 vCPUs (AMD EPYC).", "r²SCAN+SOC single point with band energies (26 atoms, 32 k-points, with a search for the band edges over many further k-points): 55 s on 16 vCPUs (AMD EPYC).", "Together these used 37 vCPU-minutes.", "Of these, the runs added for a study of the band edges with spin–orbit coupling (methods run: r²SCAN+SOC) used 15 vCPU-minutes.", "A calculation may also rest on runs that weren't added for it."]}}